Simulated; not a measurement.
{"formula": "ZrCd", "space_group": "P4/nmm", "property": "orbital make-up of the electronic states", "method": {"name": "r²SCAN, with Löwdin's projections of the states", "program": "our DFT code", "known_error": "In our tests on 61 crystals, our DFT code and VASP agreed within 0.05 eV on a centre and 1 point on a share nine times in ten, but another choice of orbitals often changes a share by 10 to 60% of itself, and typically moves a centre by 0.1 eV, or by 0.3 for an early metal's d and 0.7 for a metal's p."}, "notes": ["Our DFT code projects the states on free atoms' orbitals, made orthogonal by Löwdin's method, and our own script averages over energy, so counts and shares are approximate.", "A shell's centre is the mean energy of the middle 80% of its filled states, over all its element's atoms, and its marks are the means around their 10% and 90% points. Its count includes its share of the bonds, so a formally empty shell has one too.", "In our tests against measurement (in arXiv:1505.05245 and arXiv:2007.11150), r²SCAN put the d states of Zn and Cd 1.6 to 3.2 eV too high.", "Energies are from the Fermi level, and states are counted down to −17 eV. A shell may have gaps between its marks, so its centre is a mean and needn't be a level. Weight in a distant band can pull a mark far out, and the centre too.", "Densities of states are of both spins, and are converged to about 5%, except beside narrow peaks and in dips. Those at the Fermi level are averaged over about 0.1 eV, so beside a steep edge they take in its tail.", "The rest of the states lies in shells that aren't named, such as most elements' outer s, or in no orbital, as between the atoms. Most metals' empty p shells aren't projected on, so their neighbours' counts and shares take in part of that weight.", "The remaining notes are on the crystal's structure and ground state.", "A real form can lie above another if it is made at high pressure or temperature. DFT can also misrank two forms, as r²SCAN puts rutile above anatase, and hcp Co above bcc."], "structure": {"origin_choice": 2, "cell": {"a": 3.141, "c": 8.846}, "sites": [["Zr", "2c", 0.25, 0.25, 0.1292], ["Cd", "2c", 0.25, 0.25, 0.617]], "relaxed_in": "r²SCAN", "starting_structure": "a calculated one from the Materials Project"}, "values": {"filled_shells": {"Zr 4d": {"electrons_per_atom": 3.3, "centre_eV": -1.47, "lower_mark_eV": -3.2, "upper_mark_eV": -0.3}, "Cd 4d": {"electrons_per_atom": 10.0, "centre_eV": -9.22, "lower_mark_eV": -9.8, "upper_mark_eV": -8.7}}, "states_at_the_fermi_level_per_eV_per_atom": 0.7, "mean_states_per_eV_per_atom_in_ranges_from_the_fermi_level": {"−1.5 to 0 eV": 0.79, "−0.3 to 0 eV": 0.73, "0 to 0.3 eV": 0.59, "0 to 1.5 eV": 0.66}, "shares_at_the_fermi_level_percent": {"Zr 4d": 78, "Cd 4d": 1, "the rest": 22}, "states_at_the_fermi_level_per_eV_per_atom_of_its_element": {"Zr 4d": 1.08, "Cd 4d": 0.007}}, "ground_state": {"method": "r²SCAN", "program": "our DFT code", "energy_above_hull_meV_per_atom": 10, "magnetic_order": "none"}, "notes_on_the_results": {"notes": ["Within 1.5 eV of the Fermi level the density of states, per eV and atom and averaged over about 0.1 eV, is highest (1.11) at −1.10 eV. It stays above half of that from −2.03 to −0.58 eV, which reaches beyond those 1.5 eV. Within 1.5 eV of the Fermi level it is lowest (0.41) at −0.40 eV.", "The remaining notes are on the crystal's structure and ground state.", "The crystal lies 10 meV per atom above another structure of this formula, one built by analogy with a form of ZrHg, in space group P4/mmm."]}, "run_times": {"this_property": ["Our DFT code, r²SCAN single point with density of states (4 atoms, 484 k-points, 3,528-point k-mesh for the density of states): 19 s on 4 vCPUs (AMD EPYC)."]}}